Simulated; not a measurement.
{"what": "The least recoil energy that knocks HfF₃ off a surface, as in sputtering and in the ion step of plasma atomic layer etching", "surface": "fluorinated monoclinic HfO₂(001), with 7.6 bridging F per nm², then modified (O replaced by 2 F: 1 in the cell, or 0.9 per nm²)", "kick": "It's given to the group HfF₃, led by its Hf, with ligands that it shared with its neighbours, along the outward normal. All its atoms get the same velocity, whereas a real collision usually hits one. Of a recoil of the Hf alone, only 76% would be the motion of the group as a whole, so its threshold could be quite different.", "series": "Other records change the material, its ending, the modifier, its coverage, the kicked atoms or the angle.", "method": "Born–Oppenheimer molecular dynamics in plane-wave PAW DFT, with r²SCAN in VASP, a cutoff of 400 eV and no dipole correction. It has Γ alone, Gaussian smearing of 0.08 eV, whose free energy it follows, and the PAW files F, Hf_pv and O.", "search": "The kicked atoms are given one common velocity, and the rest start still, at 0 K. Velocity Verlet moves them on VASP's forces, with no thermostat and a time step that keeps each move under about 0.1 Å. As bonds stretch, the electrons are solved again from spin-polarised starts, and a lower state is taken. A trial near the threshold then goes back to about where that state became the lower. The energy that it still gains is added to the outward motion of the kicked atoms and their ligands. A trial ends once the leading atom has turned back, or has come clear, with whatever it carries, by 2.5 Å more than the covalent radii's sum and at least 4 Å, or by 0.8 Å less once it's over the whole slab and pulled by under 0.2 eV/Å. One that does neither in 1.6 ps or 700 steps, or that nears the slab's next image, counts as not leaving. One that is clear counts as leaving if it has energy to spare. That is its kinetic energy along the normal, less the binding that remains and the numerical drift of the total energy, of which a hot molecule, or one with atoms that weren't kicked, is charged only its rise's share. The binding comes from the slab and the fragment calculated apart, each neutral and as it stands. Kicks are tried until one that takes it off and one that doesn't lie within 6%. That assumes that a stronger kick never does less, which can fail where the atom runs into others or can take them with it. Where that seemed likely, a weaker kick was tried too.", "limits": "This is one site and one direction, and counts only the first flight. What leaves is taken to be neutral, and the electrons stay in their lowest state that was found. Their total spin is free to change, which a real flight may be too quick for, and would then cost more. There are no vibrations, which would spread the threshold, and no spin–orbit coupling, which would lower it for a heavy open-shell atom. It isn't the ion energy at which sputtering begins, since an ion passes on only part of its energy, and that has to be turned outwards.", "check_against_measurements": "Three thresholds in r²SCAN were checked against electron-beam damage. A threshold's largest part is the energy to free an atom, which was checked by 24 elements' cohesive energies, without zero-point or spin–orbit terms. In r²SCAN those are a mean of 0.36 eV (6%) off, and the differences between elements 0.51 eV (25%), of which 94% have the right sign. The three thresholds meet the marks that were set beforehand, and those differences miss theirs, of 20%. Neither check has a surface of this sort, so it's unchecked.", "slab": "Hf₃₂F₁₈O₅₅, over 106 Å². The slab was cut from the bulk crystal, with 4 trilayers, of which the lowest is held. Water was split on it, at places that were sought with the learned potential PET-MAD and ranked in r²SCAN+rVV10, and each OH was then replaced by F. Its back has the same ending, which is held too. Of the surface before its modification: A form in which half of the F have changed places with O is lower by about 0.01 eV for each F. The modified layer is the lowest, in r²SCAN+rVV10 in our DFT code, of those that learned potentials proposed after 5,707 trial structures. A plasma leaves a layer that is less ordered, and often thicker. A search found a rearranged form of the unmodified surface that r²SCAN+rVV10 puts 0.20 eV a cell lower, which wasn't used. Its lattice is r²SCAN+rVV10's, from our DFT code. Its free atoms were relaxed in r²SCAN in VASP, to a largest force of 0.04 eV/Å.", "threshold_in_r²SCAN": {"eV": 23.9, "between_eV": [22.69, 23.94], "found": "where the spare energy vanishes, by interpolation", "the_Hf_leaves_just_above_it_as": "HfF₃O", "note": "After a kick of 22.69 eV, HfF₃O comes clear, but too slowly along the normal to get away. It then still has 1.5 eV of sideways motion, and wasn't followed further, so it might bounce off, and a kick under this threshold remove it in the end."}, "the_kicked_atoms": {"about": "In r²SCAN, before the kick. Bonds are judged by distance, up to 1.25 times the covalent radii's sum, but none is counted between a compound's cations, and only one for an H on a non-metal. Bader's charges scatter by about 0.1 e between like atoms.", "kicked_mass_Da": 235.5, "depth_of_the_Hf_under_the_highest_atom_Å": 2.3, "bonds_to_the_rest_Å": {"Hf–O": [2.02, 2.09, 2.15, 2.19], "F–Hf": [2.09, 2.1, 2.12]}, "bonds_within_the_group_Å": {"Hf–F": [2.07, 2.1, 2.1]}, "Bader_charges_e": {"the_kicked_Hf": 2.71, "the_whole_group": 0.5, "mean_of_the_atoms_that_hold_it": {"Hf": 2.67, "O": -1.31}}, "the_slab's_gap_on_these_k_points_eV": 4.77}, "frozen_removal_energy": {"about": "The energy to take the kicked atoms far away with every atom frozen, theirs and the slab's, as single points on the r²SCAN structure. The slab and the free atoms are each neutral, and each the lowest that a few starting spins led to. The other methods start from r²SCAN's electronic states, and only rVV10 has long-range dispersion. Nothing relaxes, so it's more than a desorption energy.", "eV": {"r²SCAN": 15.99, "r²SCAN+rVV10": 16.56, "PBEsol": 15.25, "RPBE": 12.69, "HSE06": 15.79}, "the_methods": "agree that it costs energy", "spread_eV": 3.87, "spread_%_of_r²SCAN's": 24.2, "moments_in_r²SCAN_μB": {"free HfF₃": 1, "the slab that is left": 1.0}}, "trials_in_r²SCAN": [{"kick_eV": 20.5, "outcome": "the Hf turned back", "after_fs": 482, "steps_calculated": 197, "highest_rise_of_the_group's_centre_Å": 5.77, "drift_of_the_total_energy_%_of_the_kick": 5.9}, {"kick_eV": 22.69, "outcome": "HfF₃O comes clear, but would fall back", "after_fs": 453, "steps_calculated": 190, "highest_rise_of_the_group's_centre_Å": 6.82, "binding_that_remains_eV": 1.09, "spare_eV": -1.41, "gained_by_changes_of_spin_state_eV": 0.02, "drift_of_the_total_energy_%_of_the_kick": 4.3}, {"kick_eV": 23.94, "outcome": "HfF₃O leaves", "after_fs": 280, "steps_calculated": 122, "highest_rise_of_the_group's_centre_Å": 6.54, "binding_that_remains_eV": 2.38, "spare_eV": 0.01, "gained_by_changes_of_spin_state_eV": 0.04, "drift_of_the_total_energy_%_of_the_kick": 3.1}, {"kick_eV": 24.61, "outcome": "HfF₃O leaves", "after_fs": 261, "steps_calculated": 120, "highest_rise_of_the_group's_centre_Å": 6.51, "kinetic_energy_along_the_normal_eV": 3.68, "binding_that_remains_eV": 1.45, "spare_eV": 1.86, "gained_by_changes_of_spin_state_eV": 0.02, "drift_of_the_total_energy_%_of_the_kick": 2.4}], "the_slowest_flight_that_left": {"about": "In r²SCAN, after the kick of 23.94 eV. The rise, the kinetic energy and the pull are along the normal, for the centre of mass of the kicked atoms with any ligands that hung on them, less any that have broken away. Their moment is that within the PAW spheres, which hold only part of it.", "columns": ["fs", "rise_Å", "kinetic_energy_eV", "the_cell's_potential_energy_eV", "pull_back_eV_per_Å", "moment_μB"], "rows": [[13.29, 0.57, 20.7, 2.92, 8.71, 0.0], [26.16, 1.07, 16.42, 5.76, 7.54, 0.0], [39.89, 1.55, 13.44, 7.74, 5.19, 0.0], [54.9, 2.03, 11.18, 9.12, 4.47, 0.0], [72.59, 2.54, 9.12, 11.36, 3.35, 0.0], [90.39, 3.01, 8.29, 11.25, 0.04, 0.0], [109.7, 3.51, 7.65, 10.69, 3.5, 0.0], [132.56, 4.04, 5.74, 12.28, 1.93, 0.0], [155.92, 4.53, 4.78, 13.73, 3.8, 0.0], [183.44, 5.02, 3.26, 14.69, 0.95, 0.0], [214.03, 5.52, 3.23, 15.0, 1.34, 0.0], [246.94, 6.05, 3.24, 15.3, 0.66, 0.0], [276.93, 6.5, 2.52, 16.61, -1.12, 0.02]], "hardest_pull_eV_per_Å": 8.94, "at_a_rise_of_Å": 0.66, "as_HfF₃O_comes_clear": {"angle_from_the_normal_deg": 29, "kinetic_energy_of_its_sideways_motion_eV": 0.84, "kinetic_energy_of_its_rotation_and_vibration_eV": 0.42, "kinetic_energy_of_the_slab_eV": 3.79, "largest_move_of_an_atom_of_the_slab_Å": 2.34}}, "tests_of_the_method": {"The frozen removal energy in r²SCAN on a shifted 2×2 mesh": {"eV": 16.0, "difference_eV": 0.01, "difference_%": 0.1}}, "structure": {"about": "In Å, with atoms counted from 0.", "cell": [[10.179, 0.0, 0.0], [0.0, 10.368, 0.0], [0.0, 0.0, 25.2]], "symbols": ["F", "F", "F", "F", "O", "O", "O", "O", "F", "F", "F", "F", "Hf", "Hf", "Hf", "Hf", "Hf", "Hf", "Hf", "Hf", "O", "O", "O", "O", "O", "O", "O", "O", "O", "O", "O", "O", "O", "O", "O", "O", "Hf", "Hf", "Hf", "Hf", "Hf", "Hf", "Hf", "Hf", "O", "O", "O", "O", "O", "O", "O", "O", "O", "O", "O", "O", "O", "O", "O", "O", "Hf", "Hf", "Hf", "Hf", "Hf", "Hf", "Hf", "Hf", "O", "O", "O", "O", "O", "O", "O", "O", "O", "O", "O", "O", "O", "O", "O", "O", "Hf", "Hf", "Hf", "Hf", "Hf", "Hf", "Hf", "Hf", "F", "F", "F", "O", "O", "F", "F", "F", "F", "O", "F", "F", "F"], "positions": [[4.031, 1.17, 2.0], [4.032, 6.354, 2.0], [9.121, 1.17, 2.0], [9.121, 6.354, 2.0], [4.256, 8.927, 2.235], [9.346, 8.927, 2.235], [4.256, 3.742, 2.235], [9.346, 3.743, 2.235], [6.488, 6.151, 2.609], [6.487, 0.966, 2.609], [1.398, 0.966, 2.609], [1.398, 6.151, 2.609], [8.123, 10.096, 3.149], [8.124, 4.912, 3.149], [3.034, 10.096, 3.149], [3.034, 4.912, 3.149], [0.0, 7.572, 3.374], [0.001, 2.387, 3.374], [5.09, 7.572, 3.374], [5.09, 2.387, 3.374], [6.765, 3.53, 3.748], [1.676, 8.714, 3.748], [1.676, 3.53, 3.748], [6.765, 8.714, 3.748], [8.695, 6.424, 4.466], [3.606, 1.24, 4.466], [8.695, 1.24, 4.466], [3.606, 6.424, 4.466], [9.116, 9.08, 4.768], [4.037, 9.073, 4.757], [9.122, 3.893, 4.759], [4.03, 3.895, 4.76], [5.929, 6.797, 5.269], [5.941, 1.606, 5.262], [0.848, 6.791, 5.263], [0.842, 1.61, 5.268], [2.455, 2.778, 5.648], [2.461, 7.958, 5.651], [7.55, 2.779, 5.656], [7.537, 7.968, 5.656], [9.797, 5.411, 6.106], [9.789, 0.231, 6.111], [4.699, 5.411, 6.108], [4.735, 0.211, 6.106], [1.267, 4.228, 6.434], [6.361, 4.234, 6.417], [1.268, 9.411, 6.422], [6.381, 9.409, 6.454], [8.222, 6.518, 7.047], [8.224, 1.328, 7.065], [3.133, 6.509, 7.052], [3.146, 1.314, 7.037], [3.594, 3.839, 7.32], [3.619, 9.022, 7.313], [8.701, 3.841, 7.319], [8.711, 9.037, 7.354], [0.386, 0.934, 7.943], [5.487, 0.925, 7.94], [5.474, 6.122, 7.948], [0.373, 6.122, 7.946], [2.03, 4.946, 8.272], [2.053, 10.13, 8.234], [7.151, 4.952, 8.242], [7.172, 10.145, 8.335], [9.345, 7.588, 8.723], [9.36, 2.375, 8.746], [4.306, 7.583, 8.727], [4.266, 2.362, 8.681], [0.859, 8.683, 9.068], [0.822, 3.553, 9.104], [5.932, 8.738, 9.11], [5.901, 3.535, 9.033], [2.708, 6.455, 9.654], [7.8, 6.463, 9.622], [2.68, 1.269, 9.606], [7.822, 1.266, 9.692], [3.158, 9.126, 9.86], [8.205, 3.96, 9.868], [3.182, 3.907, 9.897], [8.291, 9.089, 9.961], [5.034, 1.637, 10.571], [10.141, 1.681, 10.622], [10.194, 6.788, 10.648], [5.028, 6.889, 10.644], [6.758, 7.973, 11.001], [6.607, 2.92, 10.921], [1.661, 7.951, 10.853], [1.64, 2.776, 10.999], [3.699, 0.271, 11.214], [3.873, 5.302, 11.222], [8.878, 0.305, 11.452], [8.789, 5.431, 11.237], [0.282, 4.233, 11.715], [5.318, 9.411, 11.723], [0.297, 9.336, 11.56], [7.591, 6.615, 12.152], [2.526, 1.467, 12.147], [7.702, 9.228, 12.384], [7.944, 3.857, 12.31], [2.677, 9.11, 12.278], [2.655, 4.1, 12.354], [5.418, 4.26, 11.68], [7.238, 1.399, 12.148], [9.545, 0.804, 13.154], [2.562, 6.616, 12.195]], "held_atoms": [0, 1, 2, 3, 4, 5, 6, 7, 8, 9, 10, 11, 12, 13, 14, 15, 16, 17, 18, 19, 20, 21, 22, 23, 24, 25, 26, 27], "kicked_atoms": [86, 94, 99, 104], "direction_of_the_kick": [0, 0, 1], "moves_of_over_0.2_Å_by_the_end_of_the_trial_at_23.94_eV": {"O 35": [-0.1, 0.16, 0.08], "O 49": [0.11, 0.18, 0.02], "O 52": [0.12, 0.04, 0.16], "O 54": [0.02, 0.19, 0.29], "O 57": [0.08, 0.3, -0.02], "O 59": [-0.01, -0.04, 0.2], "Hf 64": [0.14, 0.1, 0.23], "Hf 66": [0.12, 0.09, 0.21], "O 70": [0.27, 0.07, 0.07], "O 71": [-0.05, 0.17, 0.25], "O 72": [0.35, -0.04, 0.16], "O 73": [0.89, 0.42, 0.91], "O 76": [0.54, 0.34, -0.23], "O 77": [-0.33, 0.59, 0.54], "O 78": [0.05, 0.03, 0.28], "O 79": [0.08, 0.24, 0.07], "O 80": [0.18, 0.08, 0.11], "O 81": [0.03, 0.13, 0.28], "O 82": [-0.32, -0.98, 6.18], "O 83": [0.41, -0.11, 0.02], "Hf 84": [0.19, 0.02, 0.17], "Hf 85": [0.08, 0.19, 0.19], "Hf 86": [-0.94, -1.14, 6.89], "Hf 89": [0.22, 0.09, 0.09], "Hf 91": [-0.19, 0.01, 0.84], "F 92": [0.05, 0.3, 0.06], "F 93": [-0.28, -0.35, 0.18], "F 94": [-0.78, -1.6, 7.39], "O 95": [-0.24, 0.1, 0.47], "O 96": [0.17, 0.11, 0.01], "F 98": [0.17, -0.22, 0.48], "F 99": [-2.5, -0.74, 4.45], "F 100": [0.13, 1.09, 0.31], "O 101": [0.14, 0.1, 0.33], "F 103": [0.73, -1.72, -1.42], "F 104": [-0.26, -0.22, 4.52]}}, "run_times": ["r²SCAN relaxation in VASP (105 atoms): 507 s on 32 vCPUs (AMD EPYC).", "single point in VASP (r²SCAN), 7 runs (100 to 105 atoms): 104 to 1,775 s each on 32 vCPUs (AMD EPYC, Intel Xeon).", "single points of a free atom or molecule in VASP, in several spin states (r²SCAN), 4 runs (4 to 5 atoms): 165 to 320 s each on 16 vCPUs (AMD EPYC, Intel Xeon).", "a leg of a r²SCAN trajectory in VASP, 14 runs (105 atoms): 1,098 to 4,873 s each on 32 vCPUs (AMD EPYC, Intel Xeon).", "single points in VASP (r²SCAN, r²SCAN+rVV10, PBEsol, RPBE), 2 runs (101 to 105 atoms): 189 to 825 s each on 32 vCPUs (Intel Xeon).", "single points of a free atom or molecule in VASP, in several spin states (r²SCAN, r²SCAN+rVV10, PBEsol, RPBE) (4 atoms): 270 s on 16 vCPUs (AMD EPYC).", "r²SCAN single point in VASP, with Bader's charges by critic2 (105 atoms): 126 s on 32 vCPUs (AMD EPYC).", "single points in VASP (r²SCAN, HSE06), 2 runs (101 to 105 atoms): 954 to 3,368 s each on 32 vCPUs (AMD EPYC).", "single points of a free atom or molecule in VASP, in several spin states (r²SCAN, HSE06) (4 atoms): 268 s on 16 vCPUs (AMD EPYC)."]}